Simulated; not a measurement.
{"formula": "Cs2Cu2P6O18·8H2O", "space_group": "P-1", "property": "band gap and magnetic moments under pressure", "method": {"name": "r²SCAN, from cells of slightly less and more volume with the shape and atoms relaxed, at 0 K", "program": "dft", "known_error": "In our tests of r²SCAN on nine mostly stiff crystals without moments, the gap's dE/d ln V was on average 1.0 eV from the measured one and its dE/dP 7 meV per GPa, though a soft crystal's error per GPa can be many times that, and those tests say nothing of a magnet's slopes."}, "notes": ["The remaining notes are on the crystal's structure and ground state.", "r²SCAN can choose the wrong magnetic order, or give one to a crystal that really has none."], "caution": "The crystal's structure or ground state is in some doubt; see the notes after the results.", "structure": {"cell": {"a": 7.557, "b": 8.606, "c": 9.801, "alpha": 101.9, "beta": 91.07, "gamma": 106.34}, "sites": [["Cs", "2i", 0.2251, 0.4139, 0.8293], ["Cu", "1a", 0, 0, 0], ["Cu", "1h", 0.5, 0.5, 0.5], ["H", "2i", 0.0342, 0.9021, 0.7453], ["H", "2i", 0.1147, 1.0027, 0.2408], ["H", "2i", 0.1641, 0.7779, 0.0378], ["H", "2i", 0.1781, 0.3106, 0.4586], ["H", "2i", 0.2558, 0.8808, 0.9248], ["H", "2i", 0.3094, 0.197, 0.4369], ["H", "2i", 0.3211, 0.3085, 0.1411], ["H", "2i", 0.3959, 0.1622, 0.0744], ["P", "2i", 0.2216, 0.7264, 0.5543], ["P", "2i", 0.3019, 0.6511, 0.2589], ["P", "2i", 0.4908, 1.0016, 0.2827], ["O", "2i", 0.0091, 0.0023, 0.7999], ["O", "2i", 0.0443, 0.721, 0.6188], ["O", "2i", 0.1386, 0.8371, 0.967], ["O", "2i", 0.1812, 0.6938, 0.3886], ["O", "2i", 0.1875, 0.6401, 0.1302], ["O", "2i", 0.2947, 0.3001, 0.4968], ["O", "2i", 0.3116, 0.2238, 0.0559], ["O", "2i", 0.3116, 0.0312, 0.3235], ["O", "2i", 0.3307, 0.6179, 0.5918], ["O", "2i", 0.3544, 0.9138, 0.5884], ["O", "2i", 0.3743, 0.5111, 0.2735], ["O", "2i", 0.4395, 0.9534, 0.8487], ["O", "2i", 0.4801, 0.8126, 0.2829]], "relaxed_in": "r²SCAN", "starting_structure": "a measured one from the Crystallography Open Database"}, "values": {"gap_slope_with_pressure_meV_per_GPa": -62.5, "gap_slope_with_log_volume_eV": 1.36, "least_direct_gap_slope_with_log_volume_eV": 1.36, "log_moment_slope_with_log_volume": null, "hydrostatic_bulk_modulus_GPa": 21.7}, "ground_state": {"method": "r²SCAN", "program": "dft", "energy_above_hull_meV_per_atom": 28, "band_gap_eV": 1.64, "magnetic_order": "ferromagnetic", "kind_of_order_is_decided_in_this_method": false}, "notes_on_the_results": {"notes": ["With 2% less and more volume (steps of 0.02 in ln V), and the shape and atoms relaxed, in the same magnetic order, the pressure changes by +0.46 and −0.41 GPa, which is a bulk modulus of 21.7 GPa. Each 1% of volume changes a by 0.26%, b by 0.38% and c by 0.21%, and the angles too.", "The r²SCAN gap changes by −27 meV when squeezed and by +27 meV when stretched, so dE/d ln V is 1.36 eV and dE/dP is −62.5 meV per GPa.", "The gap stays direct, so the least direct gap has nearly the same slope.", "The moments are too weak for a slope, at 0.043 μB per atom. From the squeezed cell to the stretched one, the integral of the spin density's size is 0.043, 0.043 and 0.043 μB per atom.", "The remaining notes are on the crystal's structure and ground state.", "The magnetic order is undecided, since the lowest states are too close to rank with confidence.", "The gap depends on the order: in r²SCAN and on the same k-points, another state, with opposed spins and no net moment, has a gap that is 0.07 eV wider.", "Without a U, the gap in r²SCAN of a compound with moments on an open d shell can be several times too narrow."]}, "run_times": {"this_property": ["r²SCAN relaxation in a fixed cell, 11 runs (52 atoms, 75 k-points, spin-polarised): from 1.8 min to 4.9 min (both of those: 5 steps) on 16 vCPUs, summing to 36 min.", "r²SCAN single point with band energies, 3 runs (52 atoms, 75 k-points, bands at 66 k-points, spin-polarised): 77 to 88 s each on 16 vCPUs, summing to 4.2 min.", "Together these used 11 vCPU-hours."]}}